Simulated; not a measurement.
{"formula": "In4As3P", "space_group": "P-43m", "property": "point defect", "of": {"defect": "C on As's site"}, "method": {"name": "r²SCAN+rVV10 supercell at one k-point, searched from several starting structures in PBEsol, corrected for its size, and set against HSE06's band edges", "program": "VASP 6.6.1, with our DFT code for the band edges and the permittivity, and pydefect 0.10.1 for the correction", "known_error": "Twenty-four acceptors' levels were 0.26 eV from measured ones on average, and mostly too deep; formation energies were 0.5 eV off for Schottky and Frenkel pairs, nearly all in halides, and a like calculation of neutral oxygen vacancies was 0.8 eV off."}, "notes": ["Only the nearest neighbours are listed, so longer bonds may be left out."], "caution": "Some of these results are doubtful; see the notes after them.", "values": {"stable_charges": null, "transition_levels": null, "formation_energy_with_fermi_level_at_valence_band_top_eV": null, "formation_energy_with_fermi_level_in_mid_gap_eV": null}, "structure": {"cell": {"a": 6.032}, "sites": [["In", "4e", 0.246, 0.246, 0.246], ["As", "3c", 0, 0.5, 0.5], ["P", "1a", 0, 0, 0]], "relaxed_in": "r²SCAN+rVV10", "starting_structure": "an ordered model of a disordered alloy, made by putting other elements into a structure from the Materials Project or the Crystallography Open Database and relaxing it with the learned potential PET-OMat"}, "ground_state": {"method": "r²SCAN+rVV10", "program": "our DFT code", "energy_above_hull_meV_per_atom": 3, "magnetic_order": "none"}, "notes_on_the_results": {"notes": ["Charges from +1 to −1 were calculated, in a supercell of 48 atoms whose images lie 10.4 Å apart. There, at one mean-value k-point, away from Γ, VASP relaxed twelve defect structures with PBEsol, and then, with r²SCAN+rVV10, the best at each charge that the defect held. A relaxation stops, often at its first step in the second functional, once it is predicted to gain under 4 meV more in the first or 8 meV in the second, and that gain is counted. One that runs out of steps may have up to 50 meV left. The size correction (after Kumagai and Oba) uses a static permittivity of 13.9, from our DFT code's perturbation theory with r²SCAN. That functional gives this crystal a direct gap of only 0.37 eV, so the permittivity is a rough one, from a coarse k-mesh that avoids the points of high symmetry.", "The band edges are HSE06's, by our DFT code, 0.7 eV apart. Aligned by the mean electrostatic potential, HSE06's valence-band top lies 0.16 eV below r²SCAN+rVV10's, and its conduction-band bottom 0.14 eV above r²SCAN+rVV10's, whose gap is 0.35 eV with the supercell's settings. Unless it is said below, a deep level stays put while those edges move, so its depth changes by that edge's shift.", "The defect's levels aren't settled, since at a charge of +1 the whole cell rearranged. Started from the same rearrangement, the perfect supercell gains nothing that matters in PBEsol, so the rearrangement is the defect's own, and reaches too far for this cell.", "The study goes on without counting those runs of the defect, so none of the numbers below is settled. As the Fermi level rises through the gap, the defect's charge goes from 0 to −1. (0/−1) is shallow: no deeper state of its hole was found, and a hydrogen-like model with a calculated band mass of 0.4 free-electron masses binds it by roughly 0.028 eV.", "At a charge of −1, it has 4 In at 2.24 Å, where As had 4 In at 2.63 Å.", "Formation energy, not settled: 2.56 eV with the Fermi level in mid-gap (2.86 eV at the valence-band top and 2.24 eV at the conduction-band bottom), under the conditions of growth that favour the defect most, with chemical potentials, counted from the elements at 0 K, of 0.00 eV for C and −0.72 eV for As, in equilibrium with elemental C, elemental In and solid InAs from the Materials Project. These energies put the crystal 3 meV per atom above its competing phases of other formulas, which is within the functional's error, so it is taken as level with them, which narrows the chemical potentials' range or fixes them.", "At a charge of +1 at least one starting structure didn't settle, or rearranged the whole cell, and is left out.", "These further numbers aren't settled. Another state at a charge of +1 isn't counted, since the whole cell rearranged. If it is counted, then by r²SCAN+rVV10's own states, at +1, 0 and −1, the uncounted state at a charge of +1 misses being stable by 1.46 eV.", "Another form of this crystal is 1 meV per atom lower, so this one may be unstable to a distortion that this supercell can't hold.", "The remaining notes are on the crystal's structure and ground state.", "In r²SCAN+rVV10, a gap as narrow as this crystal's is often half the real one, or less."]}, "run_times": {"this_property": ["Our DFT code, r²SCAN single point, 2 runs (8 atoms): 6 s (54 k-points) and 9 s (256 k-points) on 4 vCPUs (AMD EPYC).", "Our DFT code, r²SCAN single point with band energies, 4 runs (8 atoms, 5×5×5 k-mesh): from 6 s (bands at 2 k-points) to 11 s (bands at 4 k-points) on 4 vCPUs (AMD EPYC), summing to 37 s.", "Our DFT code, HSE06 single point with band energies (8 atoms, 5×5×5 k-mesh, bands at 2 k-points): 53 s on 16 vCPUs (AMD EPYC).", "Our DFT code, r²SCAN DFPT permittivity and Born charges with their ground state (8 atoms, 54 k-points): 2.2 min on 4 vCPUs (AMD EPYC).", "Our DFT code, r²SCAN DFPT Γ-point phonons with their ground state (8 atoms, 54 k-points): 11 min on 4 vCPUs (AMD EPYC).", "pydefect, finite-size charge corrections, 12 runs: 2 s each on 4 vCPUs, summing to 24 s.", "Its runs, timed or not, include those on the perfect crystal, and any on an element, but not those behind its hull of competing phases."]}}